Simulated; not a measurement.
{"formula": "Cs3Tl2PuO6", "space_group": "C2/m", "property": "refractive index and optical absorption", "method": {"name": "r²SCAN by independent particles, moved to HSE06's gap, without excitons, local fields, phonons or spin–orbit coupling", "program": "dft", "known_error": "We have no test on magnets, and in our tests on 54 other crystals with direct gaps over 1.2 eV, it missed the refractive index measured below the gap by 3% on average."}, "notes": ["In a magnet one shift for all transitions is crude, and those within an ion's own shell, which colour many such crystals, are missing. With Tl and Pu, spin–orbit coupling could lower the edge by anything from almost nothing to about 1.2 eV, and no value from this spectrum is corrected for that. If p, d or f levels of Tl and Pu form a band edge, spin–orbit coupling mixes them, which can brighten a weak or forbidden transition, though not one that parity forbids, and can shrink the spread between polarisations. r²SCAN misplaces the f levels of Pu, so the transitions from or to them are unreliable.", "Spin–orbit coupling, which is left out, splits a partly filled f shell, and may change the gap and this spectrum markedly.", "The onsets share the error of HSE06's gap. We have no test on such magnets, and in our tests on four magnetic dioxides of actinides HSE06 missed the measured gap by 0.3 eV on average.", "Coordinates of k are in the reciprocal axes of the conventional cell.", "The remaining notes are on the crystal's structure and ground state.", "A partly filled 5f shell has several states in r²SCAN, and a calculation can end in one that is up to 0.1 eV per atom above the lowest, with another gap and another ranking of the magnetic orders.", "r²SCAN puts the filled 5f levels of plutonium too high and the empty ones too low, so the real gap may be much wider than r²SCAN's, as it was by 1.5 to 2 eV in our tests of three dioxides.", "With spin–orbit coupling a gap in r²SCAN is usually too narrow, so it needn't be nearer the real one than the gap without.", "r²SCAN can choose the wrong magnetic order, or give one to a crystal that really has none."], "caution": "The crystal's structure or ground state is in some doubt; see the notes after the results.", "structure": {"cell": {"a": 7.151, "b": 11.423, "c": 6.955, "beta": 110.97}, "sites": [["Cs", "2a", 0, 0, 0], ["Cs", "4g", 0, 0.3242, 0], ["Tl", "4h", 0, 0.1864, 0.5], ["Pu", "2d", 0, 0.5, 0.5], ["O", "4i", 0.3505, 0, 0.6813], ["O", "8j", 0.1812, 0.3694, 0.6799]], "relaxed_in": "r²SCAN", "starting_structure": "a calculated one from the Alexandria database"}, "values": {"refractive_index_at_long_wavelengths": 2.11, "electronic_permittivity": 4.47, "refractive_index_at_589_nm": 2.22, "refractive_index_at_589_nm_by_polarisation": {"at 38° from c": 2.17, "at 17° from a": 2.19, "along b": 2.3}, "birefringence_at_long_wavelengths": 0.1, "birefringence_at_589_nm": 0.128, "abbe_number": 12, "onset_of_direct_absorption_at_1_per_μm_eV": 3.16, "onset_above_band_gap_eV": 0.19, "onset_of_direct_absorption_at_10_per_μm_eV": 3.41, "direct_absorption_at_589_nm_per_μm": 0, "efficiency_of_an_ideal_solar_cell_0.5_μm_thick_by_direct_absorption_percent": 3.1}, "ground_state": {"method": "r²SCAN", "program": "dft", "energy_above_hull_meV_per_atom": 62, "magnetic_order": "ferromagnetic", "kind_of_order_is_decided_in_this_method": false}, "notes_on_the_results": {"notes": ["Every transition is moved up by 0.93 eV, which makes the least direct gap 2.97 eV, as in HSE06. That is also its band gap.", "The transition across r²SCAN's least direct gap, at the zone-boundary point k = (0.5, 0.5, 0), is forbidden or nearly so: its Kane energy 2|p|²/m is under 0.01 eV. The first transition at that point whose mean Kane energy is 1 eV or more lies 1.77 eV higher.", "Some polarisation reaches 1 per μm at 3.14 eV, and at 3.34 eV all of them do, a spread of 0.21 eV. The first polarisation lies nearly perpendicular to the bc plane and the last at 8° from c, 85° apart.", "Up to 10 eV, the mean ε₂, smoothed by 0.1 eV, has 5 peaks, of which the lowest in energy and the most prominent are 2.9 at 3.8 eV, 5.1 at 5.6 eV, 6.0 at 6.4 eV and 3.8 at 7.3 eV.", "Sunlight (AM1.5G) offers 2.0 mA/cm² above the band gap of 2.97 eV, of which a film 500 nm thick on a mirror, with no reflection at its front, absorbs 1.3. With only the radiative loss of a perfect absorber with that gap, a film's efficiency would be 3.1%.", "The remaining notes are on the crystal's structure and ground state.", "The ground state's moments on plutonium are the spins alone, without the orbital moments that spin–orbit coupling brings. The real moments on plutonium, and their order, may be quite different, or they may vanish.", "The magnetic order is undecided, since the lowest states are too close to rank with confidence."]}, "run_times": {"this_property": ["HSE06 single point with band energies, 2 runs (12 atoms, 3×3×3 k-mesh, bands at 5 k-points, spin-polarised): 3.6 to 4.2 min each on 16 vCPUs (Intel Xeon).", "PBEsol+U single point, 2 runs (12 atoms, 18 k-points, spin-polarised): 18 to 21 s each on 4 vCPUs (Intel Xeon).", "PBEsol+U search for the lowest filling of the orbitals (12 atoms, 18 k-points, spin-polarised, light settings): 2.2 min on 4 vCPUs (Intel Xeon).", "r²SCAN single point with independent-particle optics, 2 runs (12 atoms, 160 k-points, spin-polarised): 47 s (1 k-point for the optics, 33 empty bands) and 7.0 min (63 empty bands, k·p interpolation between the k-points) on 16 vCPUs (Intel Xeon).", "Together these used 4.4 vCPU-hours."]}}